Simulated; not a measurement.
{"formula": "Mn2V2O7", "space_group": "P2_1/c", "property": "electric field gradients and quadrupole couplings", "method": {"name": "r²SCAN+U (U = 1.7 eV on Mn and 1 eV on V)", "program": "dft", "known_error": "In our tests on 74 crystals, none a known magnet or with a U, 83 quadrupole couplings lay typically 10% from the measured ones, but small ones can be far off, and in four salts with nearly degenerate d orbitals Fe's Mössbauer splittings were mostly 1.6 to 3 times too large."}, "notes": ["The gradients are for atoms at rest. Vzz is the tensor's principal value of largest size. A coupling is the size of eQVzz/h, for the isotope's tabulated quadrupole moment Q (Stone, IAEA, INDC(NDS)-0833, 2021). A site's number counts its element's sites in the structure's order.", "The gradients are those of the magnetic state, whose order, uneven filling of the orbitals or slight distortion can give a site a gradient or an asymmetry that the structure's symmetry forbids. Where it makes a site's atoms differ, the largest is given. An NQR line leaves out the hyperfine field of that order, which would split it.", "The remaining notes are on the crystal's structure and ground state.", "In our tests on oxides of divalent Mn or Ni, the gap in r²SCAN with a U was mostly too narrow, by up to 1.8 eV.", "r²SCAN+U can choose the wrong magnetic order, or give one to a crystal that really has none."], "caution": "Some of these results are doubtful; see the notes after them.", "structure": {"cell": {"a": 4.957, "b": 10.43, "c": 5.445, "beta": 97.53}, "sites": [["Mn", "4e", 0.3935, 0.1536, 0.5977], ["V", "4e", 0.1448, 0.6192, 0.3338], ["O", "2a", 0, 0, 0], ["O", "4e", 0.1188, 0.2142, 0.2859], ["O", "4e", 0.2958, 0.5421, 0.1126], ["O", "4e", 0.3864, 0.6926, 0.5418]], "relaxed_in": "r²SCAN+U (U = 1.7 eV on Mn and 1 eV on V)", "starting_structure": "a calculated one from the Alexandria database"}, "values": {"sites": {"Mn": {"Vzz_1e21_V_per_m2": 3.49, "asymmetry": 0.47, "isotope": "55Mn", "quadrupole_coupling_size_MHz": 27.9, "highest_NQR_line_MHz": 8.05}, "V": {"Vzz_1e21_V_per_m2": 5.26, "asymmetry": 0.62, "Vzz_axis": "towards a neighbouring O", "isotope": "51V", "quadrupole_coupling_size_MHz": 6.61, "highest_NQR_line_MHz": 1.36}, "O1": {"Vzz_1e21_V_per_m2": 4.7, "asymmetry": 0.19, "isotope": "17O", "quadrupole_coupling_size_MHz": 2.91, "highest_NQR_line_MHz": 0.867}, "O2": {"Vzz_1e21_V_per_m2": -2.38, "asymmetry": 0.89, "isotope": "17O", "quadrupole_coupling_size_MHz": 1.47, "highest_NQR_line_MHz": 0.396}, "O3": {"Vzz_1e21_V_per_m2": -3.35, "asymmetry": 0.4, "isotope": "17O", "quadrupole_coupling_size_MHz": 2.07, "highest_NQR_line_MHz": 0.603}, "O4": {"Vzz_1e21_V_per_m2": -3.89, "asymmetry": 0.46, "isotope": "17O", "quadrupole_coupling_size_MHz": 2.41, "highest_NQR_line_MHz": 0.695}}}, "ground_state": {"method": "r²SCAN+U", "program": "dft", "energy_above_hull_meV_per_atom": 6, "magnetic_order": "antiferromagnetic"}, "notes_on_the_results": {"notes": ["By Löwdin's projections, V's d orbitals hold 3.23 electrons, and dxy + dx²−y² − (dxz + dyz)/2 − dz² is +0.15, with z along the axis of Vzz. These counts move charge from anions to cations, so they compare only between sites with like neighbours, and to about 0.03 electron. A positive imbalance makes Vzz more positive, but uneven p orbitals, which aren't counted, often outweigh it.", "Where the asymmetry is near 1, Vzz's sign and axis say little.", "The remaining notes are on the crystal's structure and ground state.", "The crystal lies 6 meV per atom above another structure of this formula, a measured one (COD 9009314) in space group C2/m."]}, "run_times": {"this_property": ["r²SCAN+U single point with electric field gradients (44 atoms, 72 k-points, spin-polarised): 90 s on 16 vCPUs (AMD EPYC).", "r²SCAN+U single point (44 atoms, 72 k-points, spin-polarised): 2.5 min on 16 vCPUs (AMD EPYC).", "Together these used 63 vCPU-minutes."]}}